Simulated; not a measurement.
{"formula": "ScAgBi2", "space_group": "P4/nmm", "property": "electric field gradients and quadrupole couplings", "method": {"name": "r²SCAN+rVV10", "program": "dft", "known_error": "In our tests on 74 crystals, 83 quadrupole couplings of various elements lay typically 10% from the measured ones, and within 25% four times in five, though small ones can be far off."}, "notes": ["The gradients are for atoms at rest. Vzz is the tensor's principal value of largest size. A coupling is the size of eQVzz/h, for the isotope's tabulated quadrupole moment Q (Stone, IAEA, INDC(NDS)-0833, 2021, and for Bi arXiv:2503.19488). A site's number counts its element's sites in the structure's order. The gradients are calculated with harder PAW data than usual, which can change the gradients at elements other than Bi by about a tenth.", "Spin–orbit coupling is left out, which can move the gradients at and beside Bi. In our tests it moved some heavy elements' by next to nothing, and Bi's in Bi₂Se₃ by over half."], "caution": "Some of these results are doubtful; see the notes after them.", "structure": {"origin_choice": 2, "cell": {"a": 4.385, "c": 10.1}, "sites": [["Sc", "2c", 0.25, 0.25, 0.2588], ["Ag", "2a", 0.75, 0.25, 0], ["Bi", "2b", 0.75, 0.25, 0.5], ["Bi", "2c", 0.25, 0.25, 0.8045]], "relaxed_in": "r²SCAN+rVV10", "starting_structure": "a calculated one from the Alexandria database"}, "values": {"sites": {"Sc": {"Vzz_1e21_V_per_m2": -0.04, "asymmetry": 0.0, "isotope": "45Sc", "quadrupole_coupling_size_MHz": 0.226, "highest_NQR_line_MHz": 0.048}, "Ag": {"Vzz_1e21_V_per_m2": 0.48, "asymmetry": 0.0}, "Bi1": {"Vzz_1e21_V_per_m2": -49.1, "asymmetry": 0.0, "Vzz_axis": "along c", "isotope": "209Bi", "quadrupole_coupling_size_MHz": 501, "highest_NQR_line_MHz": 83.4}, "Bi2": {"Vzz_1e21_V_per_m2": 45.4, "asymmetry": 0.0, "Vzz_axis": "along c", "isotope": "209Bi", "quadrupole_coupling_size_MHz": 463, "highest_NQR_line_MHz": 77.1}}}, "ground_state": {"method": "r²SCAN+rVV10", "program": "dft", "energy_above_hull_meV_per_atom": 110, "magnetic_order": "none"}, "notes_on_the_results": {"notes": ["By Löwdin's projections, Bi1's p orbital along the axis of Vzz holds 1.33 electrons, and the two across it 1.02 each on average; Bi2's p orbital along the axis of Vzz holds 1.19 electrons, and the two across it 1.35 each on average. These counts move charge from anions to cations, so they compare only between sites with like neighbours, and to about 0.03 electron. In our tests such counts followed large changes of a gradient, but not always those of about 10%.", "At Sc and Ag, a coarser mesh of k-points may change the gradient by up to a quarter, or by 0.04 × 10²¹ V/m² where it is small."]}, "run_times": {"this_property": ["r²SCAN+rVV10 single point with electric field gradients, 2 runs (8 atoms, 800 eV cutoff): 20 s (968 k-points) and 45 s (2,028 k-points) on 16 vCPUs (AMD EPYC).", "r²SCAN+rVV10 single point (8 atoms, 486 k-points): 26 s on 4 vCPUs (AMD EPYC).", "Together these used 19 vCPU-minutes."]}}